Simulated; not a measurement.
{"formula": "CaLa9Sn2", "space_group": "P4/mmm", "property": "Bader charges", "method": {"name": "r²SCAN, with Bader's analysis of the density", "program": "our DFT code", "known_error": "In our tests on over 100 crystals, our DFT code's and VASP's mean charges of an element differed by 0.01 e in the median, and by about 0.3 e at most, in perchlorates, where our DFT code's match a calculation with all the electrons."}, "notes": ["Sites are numbered by element in the order of the structure's list, and are given only where an element's atoms differ by 0.05 e or more.", "A Bader charge is not an oxidation state: in a salt it's usually smaller, and in an alloy it also counts how the atoms share the space.", "Our own script averages the atoms' charges, and gives any maximum of the density on a bond between two like atoms of a non-metal or metalloid to those atoms.", "The values leave out spin–orbit coupling.", "The remaining notes are on the crystal's structure and ground state.", "r²SCAN can give a metal moments that are too large, or that the real one lacks, and can choose the wrong order."], "caution": "Some of these results are doubtful; see the notes after them.", "values": {"mean_charges_e": null}, "structure": {"cell": {"a": 5.113, "c": 15.798}, "sites": [["Ca", "1a", 0, 0, 0], ["La", "1c", 0.5, 0.5, 0], ["La", "2e", 0, 0.5, 0.5], ["La", "2h", 0.5, 0.5, 0.3396], ["La", "4i", 0, 0.5, 0.1854], ["Sn", "2g", 0, 0, 0.3414]], "relaxed_in": "r²SCAN", "starting_structure": "a calculated one from the Alexandria database"}, "ground_state": {"method": "r²SCAN", "program": "our DFT code", "energy_above_hull_meV_per_atom": 52, "magnetic_order": "antiferromagnetic"}, "notes_on_the_results": {"notes": ["A run for this analysis departs from the ground state's: a moment differs by 0.55 μB. So one of the two isn't converged, or they are in different states. For that reason its figures, which follow, don't count as the crystal's values.", "Bader charges, in e, as each element's mean: Ca +0.95, La +0.30 and Sn −1.83.", "Where an element's atoms differ, their charges by site are: La1 −0.40, La2 +0.64, La3 +0.53 and La4 +0.19.", "The atoms' regions have mean volumes, in Å³, of: Ca 20.1, La 34.3 and Sn 42.1."]}, "run_times": {"this_property": ["Our DFT code, r²SCAN single point with Bader charges, 2 runs (24 atoms, 100 k-points, spin-polarised): 2.4 to 4.5 min each on 16 vCPUs (AMD EPYC)."]}}